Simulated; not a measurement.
{"formula": "SrSe", "space_group": "Fm-3m", "property": "the electronic and static permittivities, Born charges and optical vibrations at Γ", "method": {"name": "the dielectric response, starting from the crystal as relaxed in PBE0", "program": "our DFT code", "run_in": "PBE0", "by_quantity": ["birefringence: PBE0, of the electrons alone, at long wavelengths; in size", "refractive index: PBE0, of the electrons alone, at long wavelengths"], "in_general": "Perturbation theory gives the electronic permittivity and, except in most magnets, the Born charges. Where it can't take the ground state's functional, another stands in. Harmonic vibrations give the ions' part. Against measurements, r²SCAN's electronic permittivity was typically 5% off (HSE06's 2%), at worst 31% high or 66% low, and the top frequency 3%. Across 120 crystals, r²SCAN's static permittivity was typically 4% off below 20, and 21% above. Our DFT code gives the electrons' response and force constants. A repeat uses VASP. Our own scripts take slopes where runs give only forces or Berry phases, impose symmetry and sum rules, find the modes, and apply Gonze and Lee's formulas.", "caveats": ["Our DFT code calculated the response to a field and the vibrations at Γ by perturbation theory in PBE0, for the relaxed crystal. The field's k-mesh was a little too coarse. So the response is corrected by two thirds of the change that r²SCAN shows from that mesh to a converged one, since HSE06's electronic permittivity changed by about that share in our tests."]}, "values": {"electronic_permittivity": 4.61, "static_permittivity": 10.6, "refractive_index": 2.147, "birefringence": 0, "lowest_optical_vibration_at_Γ_in_cm⁻¹": 134, "highest_vibration_at_Γ_without_the_longitudinal_shift_in_cm⁻¹": 134, "highest_vibration_at_Γ_with_the_longitudinal_shift_in_cm⁻¹": 202}, "structure": {"cell": {"a": 6.268}, "sites": [["Sr", "4a", 0, 0, 0], ["Se", "4b", 0.5, 0.5, 0.5]], "relaxed_in": "PBE0", "starting_structure": "a measured one from the Crystallography Open Database"}, "notes_on_the_results": {"notes": ["Our DFT code calculated the response to a field and the vibrations at Γ by perturbation theory in PBE0, for the relaxed crystal. The field's k-mesh was a little too coarse. So the response is corrected by two thirds of the change that r²SCAN shows from that mesh to a converged one, since HSE06's electronic permittivity changed by about that share in our tests. Uncorrected, its mean is 4.60.", "Electronic permittivity ε∞, with the ions held: 4.61. Well below the gap and above the vibrations, the mean gives a refractive index of 2.147.", "Born charges in e, as means over directions: Sr +2.35, Se −2.35.", "Static permittivity, with the ions free and the cell held: 10.6. The ions' part comes from the vibration at 134 cm⁻¹, whose kinetic energy is 53% Se and 47% Sr.", "Optical vibrations at Γ, without the longitudinal shift, in cm⁻¹: 134* (×3). Those marked * are infrared-active. With the field that a long polar wave brings, the highest frequency in any direction is 202 cm⁻¹."]}, "run_times": {"this_calculation": ["Our DFT code, PBE0 DFPT Γ-point phonons with their ground state (2 atoms, 5×5×5 k-mesh): 20 s on 16 vCPUs (Intel Xeon).", "Our DFT code, PBE0 single point (2 atoms, 4×4×4 k-mesh): 6 s on 16 vCPUs (Intel Xeon).", "Our DFT code, PBE0 DFPT permittivity and Born charges with their ground state, 2 runs (2 atoms): 18 s (4×4×4 k-mesh) and 37 s (6×6×6 k-mesh) on 16 vCPUs (Intel Xeon).", "Our DFT code, r²SCAN DFPT permittivity and Born charges with their ground state, 2 runs (2 atoms): 6 s (6×6×6 k-mesh) and 20 s (5×5×5 k-mesh, 6×6×6 k-mesh for the field's response in a reduced basis) on 4 vCPUs (Intel Xeon).", "Together these used 23 vCPU-minutes."]}}